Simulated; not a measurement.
{"formula": "InP2S6", "space_group": "R3", "property": "magnetic moments under pressure", "method": {"name": "r²SCAN+rVV10, from cells of slightly less and more volume with the shape and atoms relaxed, at 0 K", "program": "dft", "known_error": "In our tests of r²SCAN on three strongly magnetic metals, the net moment's fall with pressure was within 12% of the measured one in two of them, but three times too small in YFe₂, and in 29 crystals whose d ln m/d ln V was 1 or more, another meta-GGA found no magnetic order in half, and typically differed by a factor of two in the rest."}, "notes": ["Its molecules, chains or layers are only weakly bound to one another, so the modulus, and any slope per GPa, is rough."], "caution": "The crystal's structure or ground state is in some doubt; see the notes after the results.", "structure": {"cell": {"a": 6.021, "c": 19.499}, "sites": [["In", "3a", 0, 0, 0], ["P", "3a", 0, 0, 0.2743], ["P", "3a", 0, 0, 0.391], ["S", "9b", 0.0094, 0.3453, 0.0851], ["S", "9b", 0.0111, 0.6677, 0.9136]], "relaxed_in": "r²SCAN+rVV10", "starting_structure": "a calculated one from the Alexandria database"}, "values": {"log_moment_slope_with_log_volume": 0.49, "hydrostatic_bulk_modulus_GPa": 20.8}, "ground_state": {"method": "r²SCAN+rVV10", "program": "dft", "energy_above_hull_meV_per_atom": 91, "magnetic_order": "ferromagnetic", "kind_of_order_is_decided_in_this_method": false}, "notes_on_the_results": {"notes": ["With 2% less and more volume (steps of 0.02 in ln V), and the shape and atoms relaxed, in the same magnetic order, the pressure changes by +0.46 and −0.38 GPa, which is a bulk modulus of 20.8 GPa. Each 1% of volume changes a by 0.18% and c by 0.63%.", "The integral of the spin density's size, which is 0.11 μB per atom, changes by −0.91% when squeezed and by +1.05% when stretched, so d ln m/d ln V is 0.49. The net moment changes by −0.005 and +0.007 μB per formula unit.", "The remaining notes are on the crystal's structure and ground state.", "The magnetic order is undecided, since the lowest states are too close to rank with confidence. DFT often gives a metal weak moments that the real one lacks, so this one's may not be real."]}, "run_times": {"this_property": ["r²SCAN+rVV10 relaxation in a fixed cell, 5 runs (9 atoms, 448 k-points, spin-polarised): from 19 s (1 step) to 46 s (5 steps) on 16 vCPUs (AMD EPYC), summing to 2.6 min."]}}